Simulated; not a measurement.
{"formula": "Nb2O5", "space_group": "C2/c", "property": "Seebeck coefficient against doping and temperature", "of": {"carriers": "holes"}, "method": {"name": "Boltzmann equation at a constant relaxation time, on r²SCAN's bands with spin–orbit coupling", "program": "The DFT code and BoltzTraP2 26.3.1", "known_error": "In our only tests with gaps over 1 eV in r²SCAN, on three oxides and TiCoSb, whose gaps reach 2.2 eV, it fell short of all 14 measured coefficients, typically by a third."}, "notes": ["BoltzTraP2 interpolated the bands from 332 k-points that symmetry leaves distinct, and misses further points near the edges by about 2 meV.", "Each mass is that of one parabolic band with as many holes and the same conductivity or Seebeck coefficient.", "The values without an axis are for grains of all orientations side by side. In so low a symmetry the axes are the conductivity's principal ones, which are found anew at each doping and temperature.", "While one sign of carrier conducts, the coefficient depends on how the relaxation time changes with energy, and not on its length. The second set of values has scattering in proportion to the density of states, which in doped crystals missed measurements by more, nearly always falling short, and sometimes had the wrong sign.", "Doping only moves the Fermi level in the static crystal's bands, which is crude at 10²¹ per cm³. Phonon drag and polarons are left out, and whether the crystal can be so doped or so heated isn't calculated.", "The remaining notes are on the crystal's structure and ground state.", "In a wide-gap oxide of Ti, V, Nb, Ta, Mo or W, the gap in r²SCAN is typically 0 to 15% below the measured edge of absorption, by our tests."], "caution": "Some of these results are doubtful; see the notes after them.", "structure": {"cell": {"a": 12.795, "b": 4.893, "c": 5.578, "beta": 104.56}, "sites": [["Nb", "8f", 0.1403, 0.2423, 0.251], ["O", "4e", 0, 0.1057, 0.25], ["O", "8f", 0.1099, 0.4453, 0.9733], ["O", "8f", 0.2055, 0.07, 0.628]], "relaxed_in": "r²SCAN", "starting_structure": "a measured one from the Crystallography Open Database"}, "values": {"net_doping_per_cm3": [1e+18, 1e+19, 1e+20, 1e+21], "seebeck_coefficient_microvolt_per_K": {"300 K": [675, 476, 281, 107], "600 K": [754, 555, 358, 168], "900 K": [803, 605, 407, 214]}, "seebeck_coefficient_with_scattering_by_density_of_states_microvolt_per_K": {"300 K": [632, 434, 240, 84], "600 K": [714, 516, 318, 131], "900 K": [755, 557, 359, 164]}, "seebeck_coefficient_by_axis_microvolt_per_K": {"best conducting": {"300 K": [678, 480, 285, 109], "600 K": [753, 554, 356, 163], "900 K": [794, 596, 398, 202]}, "second": {"300 K": [689, 491, 296, 120], "600 K": [764, 566, 368, 173], "900 K": [807, 609, 411, 216]}, "third": {"300 K": [633, 435, 235, 46], "600 K": [730, 532, 337, 180], "900 K": [841, 643, 447, 274]}}, "conductivity_over_relaxation_time_1e18_per_ohm_m_s": {"300 K": [0.0081, 0.081, 0.81, 7.5], "600 K": [0.0072, 0.072, 0.72, 6.8], "900 K": [0.0062, 0.062, 0.62, 5.8]}, "conductivity_over_relaxation_time_by_axis_1e18_per_ohm_m_s": {"best conducting": {"300 K": [0.015, 0.15, 1.4, 14], "600 K": [0.013, 0.13, 1.3, 12], "900 K": [0.011, 0.11, 1.1, 10]}, "second": {"300 K": [0.0063, 0.063, 0.63, 6.6], "600 K": [0.0063, 0.063, 0.63, 6.2], "900 K": [0.0056, 0.056, 0.56, 5.4]}, "third": {"300 K": [0.0035, 0.035, 0.34, 1.9], "600 K": [0.0022, 0.022, 0.22, 1.7], "900 K": [0.002, 0.02, 0.2, 1.9]}}, "fermi_level_below_the_valence_band_top_eV": {"300 K": [-0.14, -0.08, -0.02, 0.07], "600 K": [-0.34, -0.22, -0.1, 0.05], "900 K": [-0.55, -0.38, -0.2, 0.0]}, "conductivity_mass_in_electron_masses": {"300 K": [3.5, 3.5, 3.5, 3.8], "600 K": [3.9, 3.9, 3.9, 4.2], "900 K": [4.5, 4.5, 4.5, 4.8]}, "seebeck_mass_in_electron_masses": {"300 K": [4.1, 4.1, 4.0, 3.9], "600 K": [3.8, 3.8, 3.7, 3.6], "900 K": [3.7, 3.7, 3.7, 3.6]}, "highest_power_factor_over_relaxation_time_1e10_W_per_m_K2_s": {"300 K": 9.2, "600 K": 19, "900 K": 27}, "doping_at_that_power_factor_per_cm3": {"300 K": 6e+20, "600 K": 1e+21, "900 K": 1e+21}, "seebeck_coefficient_at_that_power_factor_microvolt_per_K": {"300 K": 145, "600 K": 168, "900 K": 214}, "gap_of_these_bands_eV": 3.05}, "ground_state": {"method": "r²SCAN", "program": "dft", "energy_above_hull_meV_per_atom": 0, "magnetic_order": "none"}, "notes_on_the_results": {"notes": ["The bands have a gap of 3.05 eV, against a gap of 3.05 eV without spin–orbit coupling.", "Within 0.3 eV of their top, the valence bands have maxima at Γ (one valley) and at the zone-boundary point k = (1, 0, 0) (one valley, 0.24 eV lower). Here k is in the reciprocal axes of the conventional cell. Valleys with a barrier of under 15 meV between them count as one.", "The highest power factor is sought among the dopings of 10¹⁷ to 10²¹ per cm³ that give the coefficient the carriers' own sign, and leave the Fermi level within 0.5 eV of the gap. At 600 and 900 K it is still rising at one of those limits."]}, "run_times": {"this_property": ["r²SCAN+SOC single point with band energies, 3 runs (14 atoms, 60 k-points): from 31 s (bands at 69 k-points) to 2.5 min (bands at 231 k-points) on 16 vCPUs, summing to 4.3 min.", "BoltzTraP2, band interpolation and Boltzmann transport (14 atoms, 14 bands, 332 irreducible k-points): 9 s on 4 vCPUs (Intel Xeon).", "BoltzTraP2, band interpolation and search for valleys (14 atoms, 14 bands, 332 irreducible k-points): 4 s on 4 vCPUs (Intel Xeon).", "Together these used 70 vCPU-minutes."]}}